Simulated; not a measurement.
{"formula": "Ba3Ta2VO9", "space_group": "P-3m1", "property": "electronic permittivity and Born charges", "method": {"name": "HSE06 perturbation theory, with the ions held, on the structure from r²SCAN+U (U = 1 eV on V), in its magnetic order and averaged over that order's domains", "program": "dft", "known_error": "In our tests of HSE06 on 15 magnetic insulators, beside four in which it gave no value or didn't finish, the electronic permittivity was typically 6% from the measured one, and no crystal's mean error was much over 10%, except in two compounds of Eu, whose values were 20 and 51% too high."}, "notes": ["The indices and the reflectance, at normal incidence, hold well below the gap and above the vibrations, and the polarisability is by Clausius and Mossotti's relation.", "Tensors have x along a and y in the plane of a and b, and a Born tensor is that of the atom at its site's listed position, with a row for each direction of the field. An element's sites are numbered in the structure's order.", "The structure's stability wasn't tested in HSE06.", "The values leave out spin–orbit coupling.", "The remaining notes are on the crystal's structure and ground state.", "In our tests on oxides, the gap in r²SCAN with a U missed measured ones by 0.5 eV on average, and was about as often too wide as too narrow.", "r²SCAN+U can choose the wrong magnetic order, or give one to a crystal that really has none."], "caution": "Some of these results are doubtful; see the notes after them.", "values": {"electronic_permittivity": 5.06, "refractive_index": 2.25, "principal_refractive_indices": [2.25, 2.25, 2.25], "birefringence": 0.0, "reflectance_below_the_gap": 0.148, "electronic_polarisability_Å3_per_formula_unit": 28.3, "electronic_permittivity_tensor": [[5.06, 0, 0], [0, 5.06, 0], [0, 0, 5.06]], "born_charges_e": [{"site": "Ba1", "mean": 2.83, "tensor": [[2.92, 0, 0], [0, 2.92, 0], [0, 0, 2.65]]}, {"site": "Ba2", "mean": 2.82, "tensor": [[2.79, 0, 0], [0, 2.79, 0], [0, 0, 2.88]]}, {"site": "Ta", "mean": 6.85, "tensor": [[6.96, 0, 0], [0, 6.96, 0], [0, 0, 6.64]]}, {"site": "V", "mean": 1.65, "tensor": [[1.7, 0, 0], [0, 1.7, 0], [0, 0, 1.55]]}, {"site": "O1", "mean": -3.0, "tensor": [[-1.93, 0, 0], [0, -3.93, -1.48], [0, -1.69, -3.15]]}, {"site": "O2", "mean": -2.47, "tensor": [[-2.94, 0.67, -0.84], [0.67, -2.16, 0.49], [-0.71, 0.41, -2.3]]}]}, "structure": {"cell": {"a": 5.782, "c": 7.11}, "sites": [["Ba", "1a", 0, 0, 0], ["Ba", "2d", "1/3", "2/3", 0.3376], ["Ta", "2d", "1/3", "2/3", 0.8248], ["V", "1b", 0, 0, 0.5], ["O", "3e", 0.5, 0, 0], ["O", "6i", 0.1719, 0.8281, 0.6756]], "relaxed_in": "r²SCAN+U (U = 1 eV on V)", "starting_structure": "a calculated one from the Alexandria database"}, "ground_state": {"method": "r²SCAN+U", "program": "dft", "energy_above_hull_meV_per_atom": 0, "magnetic_order": "antiferromagnetic"}, "notes_on_the_results": {"notes": ["Those differ slightly, which adds to the error of any difference between the runs, and can by itself fail a check.", "The field's k-mesh was a little too coarse. So HSE06's response is corrected by half of the change that PBEsol+U shows from that mesh to a converged one, since HSE06's electronic permittivity changed by about that share in our tests. Uncorrected, the mean electronic permittivity is 4.98.", "Where the gap without exact exchange is narrow or closed, as it is here, HSE06's electronic permittivity can be far off.", "The remaining notes are on the crystal's structure and ground state.", "A non-collinear magnetic order, of which none was calculated, is likely to be lower."]}, "run_times": {"this_property": ["HSE06 single point (30 atoms, 12 k-points, spin-polarised): 63 s on 16 vCPUs (Intel Xeon).", "HSE06 DFPT permittivity and Born charges with their ground state (30 atoms, 12 k-points, spin-polarised): 41 min on 32 vCPUs (Intel Xeon).", "PBEsol+U single point (30 atoms, 24 k-points, spin-polarised): 26 s on 4 vCPUs (AMD EPYC).", "PBEsol+U single point (30 atoms, 96 k-points, spin-polarised): 35 s on 16 vCPUs (Intel Xeon).", "PBEsol+U single point with band energies, 2 runs (30 atoms, 96 k-points, spin-polarised): 45 s (bands at 65 k-points) and 66 s (bands at 73 k-points) on 16 vCPUs (Intel Xeon).", "PBEsol+U DFPT permittivity and Born charges with their ground state (30 atoms, 12 k-points, spin-polarised): 2.3 min on 16 vCPUs (Intel Xeon).", "PBEsol+U DFPT permittivity and Born charges with their ground state (30 atoms, 60 k-points, further k-points of its own for the field's response, spin-polarised): 2.4 min on 16 vCPUs (Intel Xeon).", "Together these used 24 vCPU-hours."]}}